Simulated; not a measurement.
{"formula": "YCu2Ge2", "space_group": "I4/mmm", "property": "surface energy and work function", "of": {"face": "(1 0 1)", "terminations": ["Cu, with Ge at 0.49 Å beneath it as cut", "Y, with Cu at 0.94 Å beneath it as cut"]}, "method": {"name": "r²SCAN on a slab", "program": "dft", "known_error": "In our r²SCAN tests, work functions were 0.2 eV too low on average and up to 0.7 (37 faces of 16 crystals), and five elements' mean surface energies within 21% of measurement; compounds' are untested."}, "notes": ["The surface stress is rough: in our test on one face of a metal, it went from 0.8 to 1.9 N/m with the mesh and the thickness.", "The cut breaks 18.0 Y–Cu (3.26 Å), 18.0 Y–Ge (3.10 Å), 9.0 Cu–Cu (2.85 Å) and 9.0 Cu–Ge (2.42 Å) bonds per nm², for the two new faces together.", "The slab's two sides differ, so its energy and stress are their means, and any pair of numbers is in the order of the terminations.", "The slab is bare and stoichiometric. A learned potential (PET-OMat) chose its cut and starting positions, from which r²SCAN relaxed it, with its middle held. A reconstruction may have been missed, and no other thickness was tried."], "structure": {"cell": {"a": 4.033, "c": 10.257}, "sites": [["Y", "2a", 0, 0, 0], ["Cu", "4d", 0, 0.5, 0.25], ["Ge", "4e", 0, 0, 0.3805]], "relaxed_in": "r²SCAN", "starting_structure": "a calculated one from the Materials Project", "slab": {"atoms": 20, "thickness_A": 15.0, "surface_cell": {"a": 4.03, "b": 5.87, "gamma": 110.1}}}, "values": {"mean_surface_energy_J_per_m2": 1.49, "work_function_eV": [4.81, 2.54], "mean_tensile_surface_stress_averaged_over_directions_N_per_m": 0.8, "outer_atoms_move_out_from_slab_middle_A": [{"Cu": -0.4}, {"Y": -0.3}]}, "ground_state": {"method": "r²SCAN", "program": "dft", "energy_above_hull_meV_per_atom": 0, "magnetic_order": "none"}, "notes_on_the_results": {"notes": ["Another cut of this face gives 1.41 J/m²."]}, "run_times": {"this_property": ["The learned potential PET-OMat, first guess at the structure, which DFT may not use (5 atoms): 7 s on 4 vCPUs (Intel Xeon).", "The learned potential PET-OMat, screening and relaxations of candidate slabs, 3 runs (at most 112 atoms): from 41 s (1 face) to 2.8 min (13 faces) on 16 vCPUs (AMD EPYC), summing to 4.1 min.", "r²SCAN relaxation in a fixed cell, 5 runs (cell with vacuum): from 13 s (15 atoms, 81 k-points, 4 steps) to 98 s (40 atoms, 36 k-points, 5 steps) on 16 vCPUs (AMD EPYC), summing to 4.1 min.", "r²SCAN single point, 6 runs: from 31 s (10 atoms, 1,260 k-points) to 1.9 min (30 atoms, 98 k-points, cell with vacuum) on 16 vCPUs (AMD EPYC), summing to 6.0 min.", "r²SCAN single point, 4 runs: from 48 s (5 atoms, 2,548 k-points) to 63 s (5 atoms, 3,528 k-points) on 4 vCPUs (AMD EPYC), summing to 3.6 min.", "Together these used 4.0 vCPU-hours.", "These runs were for 5 cuts of its faces together."]}}